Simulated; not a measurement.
{"formula": "Pd6Au2BP", "space_group": "R-3", "property": "optical response and colour of a metal", "method": {"name": "r²SCAN", "program": "dft", "known_error": "In our tests on 21 metals, its reflectance near 633 nm missed the measured one by 4 percentage points in the median, but by 19 to 28 in copper, TiN and AuAl₂, and in an earlier test by 38 in VN."}, "notes": ["The spectrum is that of independent particles, without local fields or spin–orbit coupling. The free electrons' damping isn't calculated, but taken as 0.1 eV. The transitions between bands are smeared by 0.1 eV, and their lifetimes, which would smooth peaks and dips, are left out.", "A reflectance is a flat surface's at normal incidence, and the colour is that of its mirror reflection in daylight. They and ε are means over polarisations. The film is free-standing and has that mean ε, and the sunlight is AM1.5G. The sphere is far smaller than the wavelength, and a value for a range is a mean over photon energy.", "r²SCAN puts the filled d bands of Au too high, so any transitions from them begin too low, in a true metal by some tenths of an eV.", "The lowest plasmon is taken as the first energy at which ε₁ rises through zero with an ε₂ under 2, or under 5 if that zero is sharp."], "structure": {"cell": {"a": 6.503, "c": 12.381}, "sites": [["Pd", "18f", 0.0449, 0.2775, 0.0999], ["Au", "6c", 0, 0, 0.2941], ["B", "3a", 0, 0, 0], ["P", "3b", 0, 0, 0.5]], "relaxed_in": "r²SCAN", "starting_structure": "a calculated one from the Alexandria database"}, "values": {"unscreened_plasma_energy_of_free_electrons_eV": 3.47, "least_unscreened_plasma_energy_over_polarisations_eV": 3.39, "polarisation_of_plasmon_and_onset": "none, as they are those of the mean ε", "lowest_plasmon_eV": null, "interband_onset_eV": null, "reflectance_percent": {"450 nm": 52, "550 nm": 54, "633 nm": 55, "650 nm": 55}, "permittivity_at_633_nm": {"ε1": -0.11, "ε2": 21}, "interband_ε2": {"0.5 eV": 48, "0.75 eV": 36, "1 eV": 32, "1.25 eV": 31, "1.5 eV": 26, "2 eV": 21, "3 eV": 13, "5 eV": 7.1}, "plasmonic_quality_−ε1/ε2_at_633_nm": 0.01, "colour_CIELAB": {"L*": 78, "a*": -1, "b*": 2, "C*": 2}, "sunlight_absorbed_by_an_opaque_piece_percent": 43, "daylight_through_a_10_nm_film_percent": 23, "width_of_hyperbolic_range_eV": 0.0, "absorption_of_a_small_sphere_in_water_um2_per_um3": {"400 to 700 nm": 16, "700 to 1350 nm": 4.8}, "mean_interband_ε2_from_800_to_2500_nm": 33}, "ground_state": {"method": "r²SCAN", "program": "dft", "energy_above_hull_meV_per_atom": 63, "magnetic_order": "none"}, "notes_on_the_results": {"notes": ["The free electrons' plasma energy is 3.47 eV (3.4 across c and 3.6 along c). The mean ε₁ first rises through zero at 0.80 eV, but with an ε₂ of 37 that is too damped to count as a plasmon. The mean ε has no plasmon up to 24 eV.", "The mean ε₂ of the transitions between bands is already over 1 at 0.3 eV, the lowest energy that is looked at, so no onset is given.", "At 633 nm, by axis, ε is 0.10 + 22i across c and −0.54 + 21i along c.", "The absorption of a small sphere of it in water has no strong, clear peak between 0.5 and 5 eV, but rises to 61 μm² per μm³ by 5 eV. The sphere's plasmon needs ε₁ near −3.5 and a small ε₂.", "From 4.26 eV to 5.06 eV, ε₁ is negative for one polarisation and positive for another, and that is the widest of several such stretches. But to count as hyperbolic it has to be larger in size than ε₂ in both, and no such range is 0.05 eV wide. Within that stretch it comes nearest at 4.44 eV, where ε is −0.68 + 7.6i across c and 0.50 + 7.9i along c."]}, "run_times": {"this_property": ["r²SCAN single point with independent-particle optics (10 atoms, 500 k-points, 155 bands, k·p interpolation between the k-points): 2.9 min on 4 vCPUs (AMD EPYC)."]}}